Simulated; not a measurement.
{"formula": "Ti1.5Ta1.5Ge", "space_group": "I-4", "property": "random alloy", "of": {"alloy": "(Ti1-xTax)3Ge", "x": 0.5}, "method": {"name": "r²SCAN on a special quasirandom cell of 64 atoms, at 0 K and without the entropy of mixing", "program": "The DFT code, and icet 4.0 for the arrangement", "known_error": "We have no test on such alloys, and in our tests on eight alloys of two metals, the mixing energy missed the measured or fitted one by 17 meV per atom on average, and by 48 in Cu–Au."}, "notes": ["Ti is spread evenly over 3 kinds of site, though real atoms may prefer one."], "values": {"mixing_energy_meV_per_atom": -17.4, "interaction_parameter_eV_per_shared_site": -0.093, "formation_energy_eV_per_atom": -0.416, "net_spin_moment_μB_per_atom": 0.0, "density_g_per_cm3": 10.19, "volume_Å3_per_atom": 16.93, "volume_above_vegards_law_percent": -0.4}, "structure": {"cell": {"a": 10.266, "c": 5.141}, "sites": [[{"Ti": 0.5, "Ta": 0.5}, "8g", 0.0214, 0.1435, 0.2303], [{"Ti": 0.5, "Ta": 0.5}, "8g", 0.0824, 0.6041, 0.0321], [{"Ti": 0.5, "Ta": 0.5}, "8g", 0.1868, 0.7151, 0.4916], ["Ge", "8g", 0.0323, 0.2095, 0.7259]], "relaxed_in": "r²SCAN", "starting_structure": "one between the relaxed Ti3Ge and Ta3Ge, both begun in the structure of Ti3Ge, which is a calculated one from the Materials Project"}, "ground_state": {"method": "r²SCAN", "program": "dft", "energy_above_hull_meV_per_atom": 70}, "notes_on_the_results": {"notes": ["Among measured and predicted phases the hull is of Ti5Ge3 (P6_3/mcm), Ta (P-42_1m) and Ta3Ge (P4_2/n), and lies 87 meV per atom below the end members in this structure, from which the mixing energy is taken.", "The mixing energy takes the end members on the cell's own k-points, and would be −17.4 meV per atom with them on their usual meshes. In our tests on small cells of metals, the k-points left errors of up to 4 meV per atom in the mixing energy.", "The cell's spins were started in the antiferromagnetic order that was found for Ti3Ge. No other start was tried, so a lower state may exist, and a real alloy's spins may be disordered. The mixing energy is taken from each end member's own lowest state, which for Ta3Ge has no moments.", "The cell ended with next to no moment.", "The structure is the supercell's average, in Ti3Ge's symmetry, and the atoms lie up to 0.06 Å from its sites. A learned potential took the relaxation's first steps, and DFT finished it.", "The formation energy is relative to bcc Ta, ω-Ti (lower in r²SCAN than its usual form) and diamond Ge."]}, "run_times": {"this_property": ["r²SCAN single point, 3 runs (16 atoms): from 20 s (160 k-points, light settings) to 58 s (45 k-points, spin-polarised) on 4 vCPUs (AMD EPYC), summing to 1.8 min.", "r²SCAN single point, 11 runs (16 atoms): from 16 s (160 k-points, spin-polarised, light settings) to 60 s (320 k-points, spin-polarised) on 16 vCPUs, summing to 5.7 min.", "r²SCAN relaxation, 5 runs (16 atoms, spin-polarised): from 36 s (160 k-points, 4 steps) to 3.9 min (320 k-points, 5 steps) on 16 vCPUs (AMD EPYC), summing to 6.7 min.", "r²SCAN single point, 2 runs (16 atoms, 160 k-points, spin-polarised, light settings): 2.7 to 3.3 min each on 16 vCPUs (AMD EPYC).", "r²SCAN single point with band energies (16 atoms, 320 k-points, bands at 309 k-points, spin-polarised): 2.0 min on 16 vCPUs (AMD EPYC).", "The learned potential PET-MAD, first guess at the structure, which DFT may not use (16 atoms): 11 s on 4 vCPUs (AMD EPYC).", "r²SCAN single point, 4 runs (16 atoms): from 18 s (160 k-points, light settings) to 26 s (45 k-points, spin-polarised) on 4 vCPUs (AMD EPYC), summing to 87 s.", "r²SCAN single point, 13 runs: from 12 s (16 atoms, 320 k-points) to 4.1 min (64 atoms, 100 k-points) on 16 vCPUs (AMD EPYC), summing to 12 min.", "r²SCAN relaxation, 4 runs: from 9 s (16 atoms, 45 k-points, 5 steps) to 12 min (64 atoms, 48 k-points, spin-polarised, 5 steps) on 16 vCPUs (AMD EPYC), summing to 25 min.", "r²SCAN single point with band energies (16 atoms, 160 k-points, bands at 166 k-points): 36 s on 16 vCPUs (AMD EPYC).", "The learned potential PET-OMat, relaxations of the shaken end members, with the choice of their supercell (64 atoms): 43 s on 4 vCPUs (AMD EPYC).", "icet and the learned potential PET-OMat, search for a special quasirandom structure, and its relaxation to start DFT from (64 atoms): 40 s on 4 vCPUs (AMD EPYC).", "Together these used 16 vCPU-hours.", "Its runs, timed or not, include those on its pure end members."]}}